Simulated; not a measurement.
{"formula": "Ta3Ru", "space_group": "P4/mmm", "property": "orbital make-up of the electronic states", "method": {"name": "r²SCAN, with Löwdin's projections of the states", "program": "our DFT code", "known_error": "In our tests on 61 crystals, our DFT code and VASP agreed within 0.05 eV on a centre and 1 point on a share nine times in ten, but another choice of orbitals often changes a share by 10 to 60% of itself, and typically moves a centre by 0.1 eV, or by 0.3 for an early metal's d and 0.7 for a metal's p."}, "notes": ["Our DFT code projects the states on free atoms' orbitals, made orthogonal by Löwdin's method, and our own script averages over energy, so counts and shares are approximate.", "A shell's centre is the mean energy of the middle 80% of its filled states, over all its element's atoms, and its marks are the means around their 10% and 90% points. Its count includes its share of the bonds, so a formally empty shell has one too.", "Energies are from the Fermi level, and states are counted down to −12 eV, or −17 for Ta 5d. A shell may have gaps between its marks, so its centre is a mean and needn't be a level. Weight in a distant band can pull a mark far out, and the centre too.", "Densities of states are of both spins, and are converged to about 5%, except beside narrow peaks and in dips. Those at the Fermi level are averaged over about 0.1 eV, so beside a steep edge they take in its tail.", "The rest of the states lies in shells that aren't named, such as most elements' outer s, or in no orbital, as between the atoms. Most metals' empty p shells aren't projected on, so their neighbours' counts and shares take in part of that weight.", "These states are calculated without spin–orbit coupling, which would split Ta 5d."], "structure": {"cell": {"a": 3.201, "c": 6.559}, "sites": [["Ta", "1a", 0, 0, 0], ["Ta", "2h", 0.5, 0.5, 0.2575], ["Ru", "1b", 0, 0, 0.5]], "relaxed_in": "r²SCAN", "starting_structure": "a calculated one from the Alexandria database"}, "values": {"filled_shells": {"Ta 5d": {"electrons_per_atom": 3.9, "centre_eV": -2.46, "lower_mark_eV": -4.7, "upper_mark_eV": -0.7}, "Ru 4d": {"electrons_per_atom": 7.3, "centre_eV": -3.25, "lower_mark_eV": -4.9, "upper_mark_eV": -1.5}}, "states_at_the_fermi_level_per_eV_per_atom": 0.36, "mean_states_per_eV_per_atom_in_ranges_from_the_fermi_level": {"−1.5 to 0 eV": 0.82, "−0.3 to 0 eV": 0.42, "0 to 0.3 eV": 0.36, "0 to 1.5 eV": 0.84}, "shares_at_the_fermi_level_percent": {"Ta 5d": 67, "Ru 4d": 18, "the rest": 15}, "states_at_the_fermi_level_per_eV_per_atom_of_its_element": {"Ta 5d": 0.32, "Ru 4d": 0.25}}, "ground_state": {"method": "r²SCAN", "program": "our DFT code", "energy_above_hull_meV_per_atom": 0, "magnetic_order": "none"}, "notes_on_the_results": {"notes": ["Within 1.5 eV of the Fermi level the density of states, per eV and atom and averaged over about 0.1 eV, is highest (1.23) at −1.05 eV. Within 1.5 eV of the Fermi level it is lowest (0.34) at +0.10 eV."]}, "run_times": {"this_property": ["Our DFT code, r²SCAN single point with density of states (4 atoms, 726 k-points, 4,000-point k-mesh for the density of states): 18 s on 4 vCPUs (AMD EPYC)."]}}